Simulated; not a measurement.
{"formula": "Ba3Cu9Zn2", "space_group": "Immm", "property": "Bader charges", "method": {"name": "r²SCAN, with Bader's analysis of the density", "program": "our DFT code", "known_error": "In our tests on over 100 crystals, our DFT code's and VASP's mean charges of an element differed by 0.01 e in the median, and by about 0.3 e at most, in perchlorates, where our DFT code's match a calculation with all the electrons."}, "notes": ["Sites are numbered by element in the order of the structure's list, and are given only where an element's atoms differ by 0.05 e or more.", "A Bader charge is not an oxidation state: in a salt it's usually smaller, and in an alloy it also counts how the atoms share the space.", "Our own script averages the atoms' charges, and gives any maximum of the density on a bond between two like atoms of a non-metal or metalloid to those atoms.", "Electrons between the atoms, as in an electride, count as an atom's unless the density has a maximum there."], "structure": {"cell": {"a": 4.225, "b": 10.509, "c": 12.469}, "sites": [["Ba", "2a", 0, 0, 0], ["Ba", "4i", 0, 0, 0.2997], ["Cu", "2d", 0.5, 0, 0.5], ["Cu", "8l", 0, 0.2879, 0.1032], ["Cu", "8l", 0, 0.2847, 0.3033], ["Zn", "4h", 0, 0.2264, 0.5]], "relaxed_in": "r²SCAN", "starting_structure": "a calculated one from the Alexandria database"}, "values": {"mean_charges_e": {"Ba": 1.15, "Cu": -0.37, "Zn": -0.05}, "charges_of_unlike_sites_e": {"Cu1": -0.34, "Cu2": -0.34, "Cu3": -0.41}, "mean_basin_volumes_Å3": {"Ba": 27.4, "Cu": 17.8, "Zn": 17.1}}, "ground_state": {"method": "r²SCAN", "program": "our DFT code", "energy_above_hull_meV_per_atom": 47, "magnetic_order": "none"}, "run_times": {"this_property": ["Our DFT code, r²SCAN single point with Bader charges (14 atoms, 324 k-points): 14 s on 16 vCPUs (AMD EPYC)."]}}